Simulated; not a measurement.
{"formula": "HfB2O5", "space_group": "P2_1/c", "property": "relaxed structure and ground state", "method": {"name": "vdW-DF-cx", "program": "VASP 6.6.1", "in_general": "The crystal is relaxed with density functional theory in VASP, a plane-wave PAW code, using vdW-DF-cx, a nonlocal van der Waals functional, with spin. DFT starts from a learned potential's guess (PET-MAD or PET-OMat) where that lies near the starting structure, and from the starting structure too where the guess goes far. A few collinear magnetic orders are tried wherever a moment survives, and the relaxation keeps the starting symmetry unless such an order lowers it. All this is at 0 K, for perfectly ordered crystals, without zero-point energy, spin–orbit coupling or a Hubbard U. VASP gives the energies, forces and stresses, and our own optimiser moves the atoms and the cell, with the stress corrected for the finite cutoff."}, "values": {"volume_Å3_per_atom": 8.5, "density_g_per_cm3": 6.84, "formation_energy_eV_per_atom": -2.936, "band_gap_eV": 4.42, "least_direct_gap_eV": 4.56, "magnetic_order": "none"}, "structure": {"cell": {"a": 4.38, "b": 6.914, "c": 8.981, "beta": 90.77}, "sites": [["Hf", "4e", 0.0014, 0.1127, 0.1709], ["B", "4e", 0.4634, 0.0865, 0.6662], ["B", "4e", 0.4739, 0.7282, 0.5766], ["O", "4e", 0.2122, 0.5901, 0.8213], ["O", "4e", 0.2323, 0.5952, 0.5318], ["O", "4e", 0.3011, 0.1553, 0.8078], ["O", "4e", 0.3275, 0.6059, 0.1508], ["O", "4e", 0.3439, 0.2213, 0.5542]], "relaxed_in": "vdW-DF-cx", "starting_structure": "a calculated one from the Materials Project", "before_relaxation": {"space_group": "P2_1/c", "cell": {"a": 4.373, "b": 6.889, "c": 8.959, "beta": 90.62}, "sites": [["Hf", "4e", 0.0008, 0.1119, 0.1705], ["B", "4e", 0.464, 0.0869, 0.6668], ["B", "4e", 0.4731, 0.7287, 0.5762], ["O", "4e", 0.2123, 0.5904, 0.8201], ["O", "4e", 0.2306, 0.5965, 0.5317], ["O", "4e", 0.3034, 0.155, 0.8086], ["O", "4e", 0.329, 0.6052, 0.1508], ["O", "4e", 0.3464, 0.2224, 0.5553]]}}, "notes_on_the_results": {"notes": ["Relaxed HfB₂O₅: space group P2_1/c, 32 atoms in the primitive cell, 8.50 Å³ per atom, 6.84 g/cm³", "Neighbours: Hf has 8 O at 2.08 to 2.40 Å. B1 and B2 have 4 O at 1.42 to 1.54 Å. O1 and O2 have 1 B at 1.42 to 1.45 Å and 2 Hf at 2.08 to 2.26 Å. O3 has 2 B at 1.51 and 1.54 Å (112° apart) and 2 Hf at 2.29 and 2.40 Å. O4 and O5 have 2 B at 1.46 to 1.48 Å (120 to 125° apart) and 1 Hf at 2.17 Å. The shortest Hf–Hf distance is 3.44 Å.", "Formation energy: −2.936 eV per atom, from hcp Hf (space group P6_3/mmc), α-rhombohedral B (space group R-3m) and O₂ molecules.", "Magnetism: no moments survive from a start with parallel spins.", "Band gap (vdW-DF-cx): 4.42 eV, indirect, from the zone-boundary point k = (0.5, 0, 0) to Γ. The least direct gap is 4.56 eV, at Γ. Here k is in the reciprocal axes of the conventional cell."]}, "run_times": {"this_calculation": ["The learned potential PET-MAD, first guess at the structure, which DFT may not use (32 atoms): 17 s on 4 vCPUs (Intel Xeon).", "VASP, vdW-DF-cx single point, 2 runs (32 atoms): 2.2 min (72 k-points) and 2.5 min (24 k-points, spin-polarised, light settings) on 32 vCPUs (AMD EPYC).", "The learned potential PET-OMat, finite-difference Hessian to precondition DFT's relaxation (32 atoms): 14 s on 4 vCPUs (AMD EPYC).", "VASP, vdW-DF-cx relaxation (32 atoms, 24 k-points, 3 steps): 3.7 min on 32 vCPUs (AMD EPYC).", "VASP, vdW-DF-cx single point with band energies (32 atoms, 36 k-points, bands at 114 k-points): 4.7 min on 32 vCPUs (AMD EPYC).", "Together these used 7.0 vCPU-hours."]}}